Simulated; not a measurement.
{"material": "YNi₃ on GaAs(001)", "family": "metallic compounds on III–V and II–VI semiconductors", "design": {"semiconductor": "GaAs", "face": "(001)", "contact": "YNi3"}, "name": "YNi₃ on GaAs(001)", "semiconductor": "GaAs", "semiconductor_face": "(001)", "contact": "YNi3", "contact_structure": "relaxed from COD 2310248", "contact_space_group": "R-3m", "spin": "none, so any magnetic order is left out", "terminating_element": null, "segregated_element": null, "method": "Periodic cells of alternating semiconductor and contact, each with two interfaces and its own orientation of the contact, which takes the strain. The learned potential PET-MAD chose each cell's endings and arrangement. Our DFT code then relaxed all but the semiconductor's middle in r²SCAN (PAW, 480 eV). A barrier joins r²SCAN's Fermi level to the bulk's HSE06 band edges through the electrostatic potential in that middle, with spin–orbit coupling in the valence edge. It and the interface energy are means of the cell's two interfaces. The interface energy is against the bulk semiconductor and the strained contact, whose strain energy is the learned potential's, at the chemical potentials given, which are in the middle of any range that is left free, and against the pure element for any added atoms. That with no reservoir has each cell at the potentials that favour it least, of those that the two crystals allow. A relaxation has settled once its forces are under 0.12 eV/Å and the next step promises under 0.03 eV, or once they are under 0.35 eV/Å and two steps have gained under 0.03 eV.", "check_against_measurements": {"summary": "This method failed its comparison with measurements on such contacts. Against 47 published barriers of cleanly laid contacts on III–V crystals, nearly all pure metals and two on an antimony-covered face, it was 0.30 eV off (root mean square), and 0.19 eV too low on average. The difference between two contacts on one crystal was 0.22 eV off, which is worse than the 0.17 eV of predicting none, though the difference between two semiconductors under one metal did beat that. These compounds, the ordered alloys and interface energies are unchecked. So these values are this method's, and aren't known to be a real contact's.", "properties": {}}, "notes": ["arsenic's chemical potential is against its layers as r²SCAN relaxed them, which lie much further apart than in grey arsenic", "every interface is clean and at 0 K; the search lets the outer 3 to 4 Å of each crystal mix, which for a reactive metal can take up most or all of the contact, as that may be only 11 Å thick", "the search is short and can miss the lowest arrangement, and the barriers have no image lowering or band bending", "the k-mesh is shifted to leave out the zone's centre, so states at a band's very edge aren't sampled; a negative barrier means that the Fermi level lies in the band, and its size is rough", "VASP supplied the band edges' small steps from the k-mesh to the true extrema, and the spin–orbit shift"], "caution": "Some of these results are doubtful; see the notes after them.", "electron_barrier_eV": 0.02, "hole_barrier_eV": 1.21, "hse06_band_gap_eV": 1.23, "interface_energy_J_per_m2": -0.7, "interface_energy_with_no_reservoir_J_per_m2": 0.12, "values_are": "means over the cells", "cells_without_a_result": 0, "barrier_standard_error_eV": 0.14, "barrier_standard_error_is": "from the 0.14 eV by which such a contact's cells usually scatter", "chemical_potentials_against_the_elements_eV": {"Ga": -0.45, "As": -0.45, "Y": -0.72, "Ni": -0.24}, "cells": [{"contact_face": "(0001)", "contact_strains_percent": [-2.4, -6.1], "area_angstrom2": 96.5, "formula": "As55Ga48Ni95Y41", "electron_barrier_eV": 0.02, "hole_barrier_eV": 1.21, "interface_energy_J_per_m2": -0.7, "rough_electron_barriers_at_the_semiconductors_upper_and_lower_faces_from_the_field_in_its_middle_eV": [0.11, -0.07], "k_mesh": [4, 2, 1], "largest_force_eV_per_angstrom": 0.066, "relaxation_settled": true, "thickest_mixed_layer_angstrom": 3.3, "contact_atoms": 136, "contact_atoms_over_3.6_angstrom_from_the_semiconductors": 99, "structure_from_the_learned_potential": {"lattice_angstrom": [[-8.019, 0.0, 0.0], [-4.01, -12.029, 0.0], [-2.739, -0.576, 44.962]], "species": ["Ni", "Ni", "Ni", "Ni", "Ni", "Ni", "Ni", "Ni", "Ni", "Ni", "Ni", "Ni", "Ni", "Ni", "Ni", "Y", "Y", "Y", "Y", "Y", "Ni", "Ni", "Ni", "As", "Ni", "Ni", "As", "As", "As", "As", "As", "Y", "Y", "Y", "Y", "Y", "Ga", "Ga", "Ga", "Ga", "Ga", "Ga", "As", "As", "As", "As", "As", "As", "Ga", "Ga", "Ga", "Ga", "Ga", "Ga", "As", "As", "As", "As", "As", "As", "Ga", "Ga", "Ga", "Ga", "Ga", "Ga", "As", "As", "As", "As", "As", "As", "Ga", "Ga", "Ga", "Ga", "Ga", "Ga", "As", "As", "As", "As", "As", "As", "Ga", "Ga", "Ga", "Ga", "Ga", "Ga", "As", "As", "As", "As", "As", "As", "Ga", "Ga", "Ga", "Ga", "Ga", "Ga", "As", "As", "As", "As", "As", "As", "Ga", "Ga", "Ga", "Ga", "Ga", "Ga", "As", "As", "As", "As", "As", "As", "Ga", "Ga", "Ga", "Ga", "Ga", "Ga", "Y", "Y", "Y", "Y", "As", "Y", "As", "As", "As", "As", "As", "Y", "Ni", "Ni", "Ni", "Ni", "Ni", "As", "Y", "Y", "Y", "Y", "Y", "Ni", "Ni", "Ni", "Ni", "Ni", "Ni", "Ni", "Ni", "Ni", "Ni", "Ni", "Ni", "Ni", "Ni", "Ni", "Ni", "Ni", "Ni", "Ni", "Ni", "Y", "Y", "Y", "Y", "Y", "Ni", "Ni", "Ni", "Ni", "Ni", "Ni", "Ni", "Ni", "Ni", "Ni", "Ni", "Ni", "Ni", "Ni", "Ni", "Ni", "Ni", "Ni", "Ni", "Ni", "Y", "Y", "Y", "Y", "Y", "Ni", "Ni", "Ni", "Ni", "Ni", "Y", "Y", "Y", "Y", "Y", "Ni", "Ni", "Ni", "Ni", "Ni", "Ni", "Ni", "Ni", "Ni", "Ni", "Ni", "Ni", "Ni", "Ni", "Ni", "Ni", "Ni", "Ni", "Ni", "Ni", "Y", "Y", "Y", "Y", "Y", "Ni", "Ni", "Ni", "Ni", "Ni"], "cartesian_positions_angstrom": [[-2.517, -5.815, -16.393], [-8.515, -7.066, -16.306], [-6.512, -10.572, -16.162], [-8.505, -2.213, -16.164], [-2.466, -0.976, -16.132], [-6.5, -8.14, -16.159], [-6.521, -5.779, -16.179], [-2.463, -3.428, -16.166], [-10.508, -8.194, -16.176], [-6.511, -0.973, -16.113], [-6.52, -3.4, -16.148], [-10.551, -10.608, -16.108], [-4.526, -9.335, -16.119], [-4.506, -4.537, -16.154], [-8.504, -11.815, -16.061], [-8.756, -5.17, -14.605], [-8.485, -9.498, -14.582], [-4.341, -6.635, -14.569], [-4.29, -2.192, -14.509], [-4.871, -11.688, -14.156], [-11.34, -9.271, -14.149], [-5.778, -9.078, -14.071], [-1.5, -2.418, -14.086], [-7.163, -2.192, -14.088], [-10.008, -11.94, -14.023], [-6.076, -4.351, -13.976], [-6.449, -6.141, -12.467], [-10.322, -10.196, -12.357], [-6.564, -10.163, -12.097], [-2.395, -6.041, -12.089], [-2.646, -2.099, -12.066], [-8.318, -3.774, -11.799], [-4.431, -8.224, -11.668], [-8.45, -8.091, -11.325], [-4.538, -0.105, -11.431], [-4.529, -4.162, -11.334], [-6.566, -2.042, -10.196], [-1.246, -1.85, -9.897], [-10.908, -10.1, -9.889], [-5.475, -10.143, -9.809], [-6.808, -5.951, -9.89], [-9.483, -5.886, -9.725], [-6.041, -7.997, -8.634], [-9.989, -8.052, -8.608], [-2.024, -3.875, -8.54], [-6.078, -0.053, -8.655], [-2.028, -0.031, -8.496], [-6.038, -3.986, -8.585], [-4.025, -7.969, -7.138], [-8.011, -8.07, -7.085], [-8.041, -4.012, -7.073], [-0.008, -0.008, -7.058], [-8.101, -12.049, -7.114], [-4.045, -4.012, -7.081], [-8.02, -6.039, -5.7], [-8.01, -2.012, -5.67], [-4.004, -6.01, -5.693], [-4.027, -2.006, -5.697], [-8.022, -10.062, -5.695], [-4.005, -9.992, -5.716], [-6.015, -10.024, -4.253], [-6.015, -6.015, -4.253], [-10.024, -10.024, -4.253], [-10.024, -6.015, -4.253], [-2.005, -2.005, -4.253], [-6.015, -2.005, -4.253], [-6.015, -8.019, -2.835], [-6.015, -4.01, -2.835], [-10.024, -8.019, -2.835], [-2.005, -4.01, -2.835], [-2.005, 0.0, -2.835], [-6.015, 0.0, -2.835], [-4.01, -12.029, -1.418], [-4.01, -8.019, -1.418], [-8.019, -12.029, -1.418], [-8.019, -8.019, -1.418], [-8.019, -4.01, -1.418], [-4.01, -4.01, -1.418], [-4.01, -10.024, 0.0], [-4.01, -6.015, 0.0], [-8.019, -10.024, 0.0], [-8.019, -6.015, 0.0], [-8.019, -2.005, 0.0], [-4.01, -2.005, 0.0], [-6.015, -2.005, 1.418], [-10.024, -10.024, 1.418], [-2.005, -2.005, 1.418], [-6.015, -10.024, 1.418], [-6.015, -6.015, 1.418], [-2.005, -6.015, 1.418], [-10.024, -12.029, 2.835], [-10.024, -8.019, 2.835], [-6.015, -12.029, 2.835], [-6.015, -8.019, 2.835], [-6.015, -4.01, 2.835], [-2.005, -4.01, 2.835], [-4.01, -4.01, 4.253], [-8.019, -12.029, 4.253], [-8.019, -4.01, 4.253], [-4.01, -12.029, 4.253], [-4.01, -8.019, 4.253], [-8.019, -8.019, 4.253], [-4.0, -2.018, 5.69], [-8.049, -10.004, 5.667], [-8.008, -2.001, 5.682], [-4.001, -10.014, 5.712], [-4.022, -6.037, 5.696], [-8.004, -6.021, 5.71], [-6.056, -10.006, 7.05], [-10.037, -6.044, 7.074], [-1.983, -2.051, 7.078], [-6.012, -2.022, 7.082], [-5.999, -6.006, 7.139], [-10.004, -10.018, 7.131], [-2.078, 0.002, 8.453], [-1.96, -4.067, 8.543], [-5.98, -3.981, 8.616], [-6.044, -8.028, 8.657], [-5.951, -0.039, 8.595], [-9.948, -7.997, 8.682], [-4.093, -11.385, 9.615], [-7.993, -4.933, 9.74], [-4.008, -8.855, 9.739], [-3.901, -3.402, 9.885], [-7.95, -8.927, 10.027], [-7.908, -11.559, 10.032], [-6.15, -2.288, 11.36], [-2.104, -6.3, 11.378], [-6.197, -6.486, 11.499], [-10.202, -10.386, 11.697], [-0.214, -0.346, 11.846], [-2.2, -2.352, 12.003], [-7.997, -4.234, 12.228], [-4.024, -8.306, 12.228], [-4.221, -4.558, 12.342], [-8.275, -8.226, 12.512], [-4.297, -0.306, 12.588], [-6.01, -10.232, 12.979], [-7.524, -2.969, 14.299], [-3.434, -9.683, 14.283], [-3.08, -4.814, 14.409], [-7.108, -7.832, 14.47], [-2.984, -0.468, 14.494], [-1.877, -2.682, 14.706], [-4.812, -2.707, 14.744], [-8.464, -5.49, 14.763], [-0.059, -0.329, 14.757], [-4.475, -7.185, 14.791], [-8.746, -10.12, 14.884], [-4.553, -9.965, 16.358], [-6.514, -11.167, 16.407], [-6.569, -4.004, 16.447], [-4.533, -0.355, 16.475], [-10.615, -8.723, 16.44], [-4.538, -5.093, 16.486], [-8.555, -7.648, 16.474], [-2.508, -6.327, 16.469], [-6.529, -8.814, 16.471], [-6.529, -6.404, 16.481], [-8.5, -2.764, 16.543], [-6.51, -1.582, 16.535], [-10.546, -11.145, 16.563], [-2.528, -3.952, 16.569], [-2.512, -1.502, 16.592], [-5.829, -0.364, 18.504], [-5.845, -10.003, 18.47], [-9.89, -7.563, 18.467], [-5.854, -5.137, 18.482], [-1.808, -2.764, 18.55], [-4.503, -2.744, 18.406], [-0.509, -0.36, 18.401], [-8.565, -9.965, 18.411], [-4.56, -7.553, 18.379], [-8.545, -5.181, 18.392], [-11.297, -9.928, 18.481], [-7.235, -7.598, 18.486], [-3.225, -5.169, 18.523], [-7.203, -2.792, 18.537], [-3.216, -0.285, 18.514], [-10.56, -11.173, 20.469], [-6.548, -8.78, 20.475], [-2.536, -6.369, 20.488], [-6.539, -3.965, 20.51], [-2.534, -1.545, 20.497], [-6.542, -1.549, 20.503], [-6.544, -11.17, 20.503], [-10.559, -8.77, 20.472], [-6.547, -6.368, 20.466], [-2.537, -3.958, 20.51], [-4.537, -0.345, 20.541], [-4.542, -9.975, 20.526], [-8.551, -7.572, 20.504], [-4.54, -5.162, 20.531], [-8.538, -2.753, 20.56], [-4.545, -2.747, 21.916], [-0.539, -0.348, 21.912], [-8.559, -9.98, 21.903], [-4.546, -7.575, 21.892], [-8.551, -5.164, 21.9], [-5.894, -0.346, 22.657], [-5.897, -9.985, 22.643], [-9.896, -7.574, 22.618], [-5.893, -5.164, 22.634], [-1.883, -2.747, 22.653], [-11.248, -9.985, 23.368], [-7.237, -7.575, 23.346], [-3.227, -5.16, 23.352], [-7.24, -2.746, 23.384], [-3.23, -0.346, 23.408], [-7.247, -0.349, 24.79], [-7.248, -9.977, 24.77], [-3.233, -7.571, 24.708], [-7.253, -5.159, 24.726], [-3.238, -2.753, 24.766], [-5.24, -1.545, 24.821], [-5.239, -11.179, 24.822], [-9.244, -8.772, 24.764], [-5.241, -6.361, 24.77], [-9.252, -3.954, 24.788], [-9.251, -11.18, 24.823], [-5.243, -8.785, 24.751], [-9.246, -6.363, 24.762], [-5.237, -3.953, 24.768], [-1.229, -1.549, 24.816], [-4.552, -2.767, 26.785], [-0.547, -0.361, 26.834], [-8.567, -9.943, 26.785], [-4.545, -7.637, 26.693], [-8.566, -5.148, 26.77], [-3.234, -5.168, 26.832], [-7.254, -2.736, 26.895], [-3.238, -0.346, 26.972], [-11.254, -10.006, 26.855], [-7.241, -7.556, 26.83], [-5.933, -0.356, 26.838], [-5.935, -9.969, 26.803], [-9.909, -7.572, 26.742], [-5.966, -5.094, 26.742], [-1.914, -2.755, 26.794]]}, "structure_relaxed_in_r2scan": {"lattice_angstrom": [[-8.019, 0.0, 0.0], [-4.01, -12.029, 0.0], [-2.736, -0.559, 44.997]], "species": ["Ni", "Ni", "Ni", "Ni", "Ni", "Ni", "Ni", "Ni", "Ni", "Ni", "Ni", "Ni", "Ni", "Ni", "Ni", "Y", "Y", "Y", "Y", "Y", "Ni", "Ni", "Ni", "As", "Ni", "Ni", "As", "As", "As", "As", "As", "Y", "Y", "Y", "Y", "Y", "Ga", "Ga", "Ga", "Ga", "Ga", "Ga", "As", "As", "As", "As", "As", "As", "Ga", "Ga", "Ga", "Ga", "Ga", "Ga", "As", "As", "As", "As", "As", "As", "Ga", "Ga", "Ga", "Ga", "Ga", "Ga", "As", "As", "As", "As", "As", "As", "Ga", "Ga", "Ga", "Ga", "Ga", "Ga", "As", "As", "As", "As", "As", "As", "Ga", "Ga", "Ga", "Ga", "Ga", "Ga", "As", "As", "As", "As", "As", "As", "Ga", "Ga", "Ga", "Ga", "Ga", "Ga", "As", "As", "As", "As", "As", "As", "Ga", "Ga", "Ga", "Ga", "Ga", "Ga", "As", "As", "As", "As", "As", "As", "Ga", "Ga", "Ga", "Ga", "Ga", "Ga", "Y", "Y", "Y", "Y", "As", "Y", "As", "As", "As", "As", "As", "Y", "Ni", "Ni", "Ni", "Ni", "Ni", "As", "Y", "Y", "Y", "Y", "Y", "Ni", "Ni", "Ni", "Ni", "Ni", "Ni", "Ni", "Ni", "Ni", "Ni", "Ni", "Ni", "Ni", "Ni", "Ni", "Ni", "Ni", "Ni", "Ni", "Ni", "Y", "Y", "Y", "Y", "Y", "Ni", "Ni", "Ni", "Ni", "Ni", "Ni", "Ni", "Ni", "Ni", "Ni", "Ni", "Ni", "Ni", "Ni", "Ni", "Ni", "Ni", "Ni", "Ni", "Ni", "Y", "Y", "Y", "Y", "Y", "Ni", "Ni", "Ni", "Ni", "Ni", "Y", "Y", "Y", "Y", "Y", "Ni", "Ni", "Ni", "Ni", "Ni", "Ni", "Ni", "Ni", "Ni", "Ni", "Ni", "Ni", "Ni", "Ni", "Ni", "Ni", "Ni", "Ni", "Ni", "Ni", "Y", "Y", "Y", "Y", "Y", "Ni", "Ni", "Ni", "Ni", "Ni"], "cartesian_positions_angstrom": [[-2.526, -5.828, -16.404], [-8.521, -7.092, -16.316], [-6.505, -10.593, -16.174], [-8.522, -2.236, -16.179], [-2.479, -0.991, -16.166], [-6.504, -8.165, -16.17], [-6.531, -5.803, -16.2], [-2.478, -3.441, -16.177], [-10.521, -8.206, -16.174], [-6.527, -0.974, -16.114], [-6.533, -3.424, -16.155], [-10.568, -10.613, -16.134], [-4.528, -9.344, -16.129], [-4.512, -4.546, -16.142], [-8.515, -11.816, -16.092], [-8.758, -5.193, -14.616], [-8.487, -9.534, -14.581], [-4.362, -6.652, -14.581], [-4.314, -2.162, -14.517], [-4.883, -11.73, -14.167], [-11.337, -9.319, -14.152], [-5.766, -9.141, -14.082], [-1.535, -2.439, -14.095], [-7.191, -2.239, -14.137], [-9.994, -11.921, -14.039], [-6.067, -4.382, -13.954], [-6.438, -6.13, -12.396], [-10.332, -10.246, -12.358], [-6.579, -10.128, -12.099], [-2.382, -6.025, -12.039], [-2.634, -2.053, -12.094], [-8.264, -3.753, -11.854], [-4.418, -8.219, -11.7], [-8.508, -8.127, -11.314], [-4.513, -0.093, -11.393], [-4.518, -4.132, -11.361], [-6.571, -2.054, -10.156], [-1.296, -1.884, -9.899], [-10.918, -10.084, -9.902], [-5.508, -10.126, -9.812], [-6.841, -5.884, -9.883], [-9.493, -5.866, -9.67], [-6.06, -7.966, -8.63], [-9.978, -8.052, -8.572], [-2.028, -3.862, -8.471], [-6.091, -0.042, -8.643], [-2.035, -0.03, -8.492], [-6.009, -3.962, -8.552], [-4.029, -7.954, -7.162], [-8.009, -8.058, -7.084], [-8.019, -4.006, -7.07], [-0.012, 0.003, -7.06], [-8.108, -12.035, -7.119], [-4.048, -4.01, -7.049], [-8.013, -6.029, -5.673], [-8.009, -2.003, -5.653], [-4.003, -6.017, -5.663], [-4.023, -1.989, -5.666], [-8.02, -10.049, -5.673], [-4.009, -9.98, -5.704], [-6.015, -10.024, -4.253], [-6.015, -6.015, -4.253], [-10.024, -10.024, -4.253], [-10.024, -6.015, -4.253], [-2.005, -2.005, -4.253], [-6.015, -2.005, -4.253], [-6.015, -8.019, -2.835], [-6.015, -4.01, -2.835], [-10.024, -8.019, -2.835], [-2.005, -4.01, -2.835], [-2.005, 0.0, -2.835], [-6.015, 0.0, -2.835], [-4.01, -12.029, -1.418], [-4.01, -8.019, -1.418], [-8.019, -12.029, -1.418], [-8.019, -8.019, -1.418], [-8.019, -4.01, -1.418], [-4.01, -4.01, -1.418], [-4.01, -10.024, 0.0], [-4.01, -6.015, 0.0], [-8.019, -10.024, 0.0], [-8.019, -6.015, 0.0], [-8.019, -2.005, 0.0], [-4.01, -2.005, 0.0], [-6.015, -2.005, 1.418], [-10.024, -10.024, 1.418], [-2.005, -2.005, 1.418], [-6.015, -10.024, 1.418], [-6.015, -6.015, 1.418], [-2.005, -6.015, 1.418], [-10.024, -12.029, 2.835], [-10.024, -8.019, 2.835], [-6.015, -12.029, 2.835], [-6.015, -8.019, 2.835], [-6.015, -4.01, 2.835], [-2.005, -4.01, 2.835], [-4.01, -4.01, 4.253], [-8.019, -12.029, 4.253], [-8.019, -4.01, 4.253], [-4.01, -12.029, 4.253], [-4.01, -8.019, 4.253], [-8.019, -8.019, 4.253], [-3.997, -2.014, 5.672], [-8.049, -10.006, 5.646], [-7.993, -2.001, 5.671], [-3.999, -10.014, 5.706], [-4.018, -6.03, 5.669], [-8.003, -6.02, 5.676], [-6.066, -9.995, 7.058], [-10.031, -6.076, 7.075], [-1.976, -2.052, 7.075], [-5.999, -2.017, 7.112], [-5.997, -6.03, 7.135], [-9.99, -10.019, 7.154], [-2.07, -0.001, 8.426], [-1.955, -4.071, 8.499], [-5.97, -4.0, 8.586], [-6.074, -8.034, 8.65], [-5.921, -0.028, 8.594], [-9.933, -8.014, 8.667], [-4.081, -11.391, 9.599], [-7.989, -4.902, 9.73], [-4.02, -8.858, 9.727], [-3.888, -3.413, 9.852], [-7.958, -8.971, 10.066], [-7.875, -11.562, 10.05], [-6.143, -2.284, 11.392], [-2.098, -6.327, 11.421], [-6.233, -6.485, 11.577], [-10.245, -10.4, 11.782], [-0.239, -0.374, 11.813], [-2.25, -2.363, 12.027], [-8.009, -4.225, 12.21], [-4.04, -8.297, 12.169], [-4.232, -4.554, 12.304], [-8.282, -8.264, 12.498], [-4.307, -0.312, 12.582], [-5.985, -10.225, 13.011], [-7.522, -2.954, 14.22], [-3.409, -9.733, 14.275], [-3.091, -4.834, 14.359], [-7.09, -7.793, 14.431], [-2.996, -0.48, 14.471], [-1.88, -2.714, 14.709], [-4.822, -2.731, 14.749], [-8.466, -5.469, 14.76], [-0.09, -0.351, 14.749], [-4.434, -7.215, 14.776], [-8.714, -10.102, 14.893], [-4.551, -9.952, 16.344], [-6.509, -11.162, 16.39], [-6.56, -4.01, 16.473], [-4.535, -0.35, 16.467], [-10.606, -8.724, 16.449], [-4.541, -5.113, 16.475], [-8.552, -7.642, 16.453], [-2.504, -6.335, 16.471], [-6.527, -8.806, 16.453], [-6.519, -6.412, 16.454], [-8.489, -2.772, 16.518], [-6.506, -1.578, 16.527], [-10.553, -11.143, 16.532], [-2.537, -3.964, 16.547], [-2.514, -1.502, 16.573], [-5.836, -0.36, 18.498], [-5.843, -10.008, 18.464], [-9.884, -7.561, 18.473], [-5.849, -5.144, 18.484], [-1.805, -2.769, 18.545], [-4.505, -2.747, 18.392], [-0.518, -0.363, 18.383], [-8.563, -9.965, 18.407], [-4.557, -7.559, 18.375], [-8.542, -5.178, 18.38], [-11.303, -9.937, 18.48], [-7.24, -7.594, 18.486], [-3.227, -5.164, 18.525], [-7.219, -2.789, 18.536], [-3.219, -0.293, 18.512], [-10.561, -11.172, 20.466], [-6.549, -8.779, 20.471], [-2.536, -6.371, 20.487], [-6.535, -3.963, 20.499], [-2.536, -1.547, 20.49], [-6.539, -1.549, 20.494], [-6.547, -11.166, 20.492], [-10.559, -8.771, 20.467], [-6.546, -6.368, 20.469], [-2.535, -3.958, 20.506], [-4.532, -0.345, 20.545], [-4.541, -9.975, 20.526], [-8.549, -7.575, 20.51], [-4.536, -5.166, 20.54], [-8.535, -2.753, 20.568], [-4.544, -2.747, 21.912], [-0.544, -0.349, 21.906], [-8.564, -9.98, 21.901], [-4.549, -7.575, 21.892], [-8.552, -5.166, 21.897], [-5.899, -0.349, 22.657], [-5.899, -9.985, 22.643], [-9.9, -7.577, 22.626], [-5.894, -5.162, 22.64], [-1.88, -2.75, 22.658], [-11.251, -9.986, 23.385], [-7.237, -7.574, 23.365], [-3.225, -5.162, 23.37], [-7.239, -2.747, 23.405], [-3.232, -0.346, 23.428], [-7.25, -0.348, 24.796], [-7.247, -9.977, 24.771], [-3.235, -7.572, 24.717], [-7.254, -5.162, 24.74], [-3.24, -2.753, 24.765], [-5.243, -1.55, 24.836], [-5.237, -11.178, 24.838], [-9.246, -8.779, 24.777], [-5.242, -6.366, 24.793], [-9.254, -3.955, 24.806], [-9.254, -11.178, 24.832], [-5.244, -8.786, 24.763], [-9.246, -6.366, 24.781], [-5.237, -3.959, 24.78], [-1.232, -1.553, 24.828], [-4.542, -2.779, 26.791], [-0.556, -0.369, 26.838], [-8.549, -9.955, 26.794], [-4.542, -7.65, 26.709], [-8.562, -5.147, 26.787], [-3.234, -5.17, 26.862], [-7.262, -2.733, 26.931], [-3.239, -0.354, 27.002], [-11.255, -10.011, 26.881], [-7.245, -7.559, 26.86], [-5.939, -0.354, 26.844], [-5.949, -9.968, 26.812], [-9.911, -7.582, 26.754], [-5.982, -5.084, 26.76], [-1.923, -2.756, 26.807]]}}], "notes_on_the_results": {"notes": ["in cell 1 the two interfaces together are rich in the semiconductor's anions, as the search could choose among a face's endings and add atoms; a real contact with fewer to draw on could have another barrier", "at electron barriers under 0.23 eV the Fermi level is inside r²SCAN's own conduction band, whose electrons may hold the barrier up", "in its cell the two crystals have mixed, so the interface isn't abrupt: the barrier there is that of the mixed layer found, and not of the contact's own crystal and face, and the interface energy includes the heat of that reaction, as far as this thin cell and short search let it go", "the search could add or remove atoms at the chemical potentials given, as if from a reservoir, and the interface energy includes what that gained; had the two crystals been their only source, with pure elements left over, the same cells would give 0.12 J/m², or less if those elements reacted in turn", "the calculated gap is 0.2 to 0.4 eV narrower than the measured one"]}, "run_times": ["structure search with the learned potential PET-MAD (239 atoms): 1,784 s on 16 vCPUs (AMD EPYC).", "r²SCAN relaxation in our DFT code (239 atoms): 413 s on 60 vCPUs (Intel Xeon).", "r²SCAN single point in our DFT code (239 atoms): 967 s on 60 vCPUs (AMD EPYC)."]}